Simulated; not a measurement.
{"formula": "YFeSn3", "space_group": "Amm2", "property": "electric field gradients and quadrupole couplings", "method": {"name": "r²SCAN", "program": "dft", "known_error": "In our tests on 74 crystals, none a known magnet or with a U, 83 quadrupole couplings lay typically 10% from the measured ones, but small ones can be far off, and in four salts with nearly degenerate d orbitals Fe's Mössbauer splittings were mostly 1.6 to 3 times too large."}, "notes": ["The gradients are for atoms at rest. Vzz is the tensor's principal value of largest size. A site's number counts its element's sites in the structure's order.", "Spin–orbit coupling is left out, which can move the gradients at and beside Sn. In our tests it moved some heavy elements' by next to nothing, and Bi's in Bi₂Se₃ by over half.", "The gradients are those of the magnetic state, whose order, uneven filling of the orbitals or slight distortion can give a site a gradient or an asymmetry that the structure's symmetry forbids. Where it makes a site's atoms differ, the largest is given.", "The remaining notes are on the crystal's structure and ground state.", "r²SCAN puts the magnetic metals Cr, Fe and Co too low in energy beside many of their compounds, so one that has been made can seem unstable, most of all where that element is among its competing phases. r²SCAN puts grey tin, the reference for Sn, about 0.1 eV per atom too far below white tin, the metal (against the real difference in Mehl et al., arXiv:2010.07168). So a metal's formation energy can be about 0.1 eV too high for each Sn atom, as our fit to measured intermetallics also finds, with a wide scatter. That changes its energy above the hull only where elemental Sn is a competing phase.", "r²SCAN can give a metal moments that are too large, or that the real one lacks, and can choose the wrong order."], "caution": "Some of these results are doubtful; see the notes after them.", "values": {"sites": {"Y": {"Vzz_1e21_V_per_m2": -1.47, "asymmetry": 0.6}, "Fe": {"Vzz_1e21_V_per_m2": -1.28, "asymmetry": 0.39, "Vzz_axis": "along b"}, "Sn1": {"Vzz_1e21_V_per_m2": 23.9, "asymmetry": 0.46}, "Sn2": {"Vzz_1e21_V_per_m2": 19.9, "asymmetry": 0.08}, "Sn3": {"Vzz_1e21_V_per_m2": 20.4, "asymmetry": 0.99}}}, "structure": {"cell": {"a": 4.478, "b": 4.474, "c": 12.031}, "sites": [["Y", "2a", 0, 0, 0], ["Fe", "2a", 0, 0, 0.3218], ["Sn", "2a", 0, 0, 0.7093], ["Sn", "2b", 0.5, 0, 0.1903], ["Sn", "2b", 0.5, 0, 0.4413]], "relaxed_in": "r²SCAN", "starting_structure": "a guess, made by putting other elements into a known structure and scaling its cell"}, "ground_state": {"method": "r²SCAN", "program": "dft", "energy_above_hull_meV_per_atom": 171, "magnetic_order": "antiferromagnetic"}, "notes_on_the_results": {"notes": ["By Löwdin's projections, Fe's d orbitals hold 6.78 electrons, and dxy + dx²−y² − (dxz + dyz)/2 − dz² is −0.05, with z along the axis of Vzz. These counts move charge from anions to cations, so they compare only between sites with like neighbours, and to about 0.03 electron. A positive imbalance makes Vzz more positive, but uneven p orbitals, which aren't counted, often outweigh it.", "At Y, Sn1, Sn2 and Sn3, a coarser mesh of k-points may change the gradient by up to a quarter, or by 0.04 × 10²¹ V/m² where it is small.", "Where the asymmetry is near 1, Vzz's sign and axis say little.", "The remaining notes are on the crystal's structure and ground state.", "The crystal's relaxation began in space group I4mm with 5 atoms in the primitive cell, and didn't keep that symmetry."]}, "run_times": {"this_property": ["r²SCAN single point with electric field gradients, 2 runs (10 atoms, spin-polarised): 1.9 min (800 k-points) and 3.6 min (1,728 k-points) on 16 vCPUs (Intel Xeon).", "r²SCAN single point (10 atoms, 432 k-points, spin-polarised): 81 s on 16 vCPUs (Intel Xeon).", "Together these used 1.8 vCPU-hours."]}}